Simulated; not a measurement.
{"formula": "K3Zn2Cl2F5", "space_group": "I4/mmm", "property": "effective masses", "method": {"name": "r²SCAN without spin–orbit coupling or phonons, as the bare bands' conductivity masses, averaged over each edge's carriers at 300 K", "program": "The DFT code and BoltzTraP2 26.3.1", "known_error": "We have no test on bands as narrow as its holes', whose masses depend strongly on the functional, and whose real carriers often hop as small polarons, while in our tests the electrons' masses of 12 semiconductors were 8% off HSE06's."}, "notes": ["A carrier's mass is the harmonic mean over directions.", "The distance to the next band is the least at one k-point, among the states within 0.1 eV of the edge.", "Coordinates of k are in the reciprocal axes of the conventional cell.", "The remaining notes are on the crystal's structure and ground state.", "The gap of a halide in r²SCAN is typically 25 to 35% too narrow, by our tests."], "caution": "Some of these results are doubtful; see the notes after them.", "structure": {"cell": {"a": 4.189, "c": 22.896}, "sites": [["K", "2a", 0, 0, 0], ["K", "4e", 0, 0, 0.1661], ["Zn", "4e", 0, 0, 0.4131], ["Cl", "4e", 0, 0, 0.3092], ["F", "2b", 0, 0, 0.5], ["F", "8g", 0, 0.5, 0.0841]], "relaxed_in": "r²SCAN", "starting_structure": "a calculated one, made by putting other elements into a structure from the Materials Project or the Crystallography Open Database and relaxing it with the learned potential PET-OMat"}, "values": {"electron_mass_mₑ": 0.5, "electron_masses_by_direction_mₑ": {"in the ab plane": 0.52, "along c": 0.46}, "electron_density_of_states_mass_mₑ": 0.49, "effective_density_of_conduction_states_at_300_K_per_cm3": 8.7e+18, "conduction_bottom_at": "Γ", "distance_to_the_next_conduction_band_eV": 1.51, "hole_mass_mₑ": 4.4, "hole_masses_by_direction_mₑ": {"in the ab plane": 3.2, "along c": 15}, "hole_density_of_states_mass_mₑ": 7.1, "effective_density_of_valence_states_at_300_K_per_cm3": 4.7e+20, "valence_top_at": "zone-boundary point k = (0.5, 0.5, 0)", "distance_to_the_next_valence_band_eV": 0.29}, "ground_state": {"method": "r²SCAN", "program": "dft", "energy_above_hull_meV_per_atom": 15, "magnetic_order": "none"}, "notes_on_the_results": {"notes": ["HSE06 puts the valence top at Γ, so the holes' masses may differ from these."]}, "run_times": {"this_property": ["r²SCAN single point with band energies, 2 runs (12 atoms, 49 k-points): 8 s (bands at 8 k-points) and 11 s (bands at 35 k-points) on 4 vCPUs (Intel Xeon).", "r²SCAN single point with band energies, 4 runs (12 atoms, 49 k-points): from 14 s (bands at 256 k-points) to 20 s (bands at 320 k-points) on 16 vCPUs (Intel Xeon), summing to 66 s.", "BoltzTraP2, band interpolation and Boltzmann transport (12 atoms, 5 bands, 458 irreducible k-points): 10 s on 4 vCPUs (AMD EPYC).", "Together these used 20 vCPU-minutes."]}}